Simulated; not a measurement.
{"formula": "Si3N4", "space_group": "P31c", "property": "point defect", "of": {"defect": "interstitial O"}, "method": {"name": "r²SCAN supercell at one k-point, searched from several starting structures in PBEsol, corrected for its size, and set against HSE06's band edges, with the energies of the states that are stable or nearly so from a larger supercell of 168 atoms", "program": "VASP 6.6.1, with our DFT code for the band edges and the permittivity, and pydefect 0.10.1 for the correction", "known_error": "This sort of defect wasn't checked systematically, but donors' levels deeper than 0.1 eV were 0.4 eV from measured ones on average, and anion vacancies' 0.6 eV; formation energies were 0.5 eV off for Schottky and Frenkel pairs, nearly all in halides, and a like calculation of neutral oxygen vacancies was 0.8 eV off; those tests had no larger supercell."}, "notes": ["Charges from +2 to −2 were calculated, in a supercell of 84 atoms whose images lie 9.6 Å apart. There, at one mean-value k-point, away from Γ, VASP relaxed 29 defect structures with PBEsol, and then, with r²SCAN, the best at each charge that the defect held. A relaxation stops, often at its first step in the second functional, once it is predicted to gain under 4 meV more in the first or 8 meV in the second, and that gain is counted. One that runs out of steps may have up to 50 meV left. The size correction (after Kumagai and Oba) uses a static permittivity of 7.6 to 7.8 by axis.", "The remaining notes are on the crystal's structure and ground state.", "The gap in r²SCAN is typically 20 to 30% too narrow, by our tests."], "caution": "Some of these results are doubtful; see the notes after them.", "values": {"host_band_gap_eV": 6.13, "stable_charges": [1, 0, -2], "transition_levels": [{"charges": "+1/0", "above_valence_band_eV": 1.0, "below_conduction_band_eV": 5.14}, {"charges": "0/-2", "above_valence_band_eV": 2.65, "below_conduction_band_eV": 3.49}], "formation_energy_with_fermi_level_at_valence_band_top_eV": {"+1": 4.43, "0": 5.43, "-1": 8.28, "-2": 10.72}, "formation_energy_with_fermi_level_in_mid_gap_eV": 4.58, "growth_for_these_energies": {"favours_the_defect": "most", "chemical_potentials_from_elements_at_0_K_eV": {"O": -3.87}, "in_equilibrium_with": ["N₂ gas at 1000 K and 1 bar", "solid Si₂ON₂ from the Materials Project"]}, "unpaired_electrons": {"+1": 1, "0": 0, "-2": 0}, "capture_of_a_carrier": {"charge_before": 0, "captures": "electron", "zero_phonon_line_eV": 3.28, "relaxation_energy_eV": 3.64, "mean_phonon_energy_meV": null, "huang_rhys_factor": null, "classical_barrier_to_nonradiative_capture_eV": null, "emission_peak_if_radiative_eV": null, "emission_width_at_300_K_eV": null}}, "structure": {"cell": {"a": 7.752, "c": 5.62}, "sites": [["Si", "6c", 0.082, 0.5125, 0], ["Si", "6c", 0.0863, 0.8329, 0.2921], ["N", "2a", 0, 0, 0.2927], ["N", "2b", "1/3", "2/3", 0.9444], ["N", "6c", 0.0034, 0.6852, 0.0386], ["N", "6c", 0.0455, 0.3902, 0.2727]], "relaxed_in": "r²SCAN", "starting_structure": "a calculated one from the Materials Project"}, "ground_state": {"method": "r²SCAN", "program": "our DFT code", "energy_above_hull_meV_per_atom": 0, "magnetic_order": "none"}, "notes_on_the_results": {"notes": ["Aligned by the mean electrostatic potential, HSE06's valence-band top lies 0.70 eV below r²SCAN's, and its conduction-band bottom 0.10 eV above r²SCAN's, whose gap is 5.33 eV with the supercell's settings. Unless it is said below, a deep level stays put while those edges move, so its depth changes by that edge's shift.", "With r²SCAN, VASP also relaxed the states that are stable or nearly so in a larger supercell, of 168 atoms whose images lie 13.4 Å apart, and corrected them likewise. That changed their energies by +0.01 eV at +1, 0.00 eV at 0, +0.02 eV at −1 and +0.06 eV at −2. The results include those changes, while the structures, the relaxation that follows a capture and any other state's energy are the first cell's. Counting from the valence-band top, the first cell alone gave (+1/0) at 1.01 eV; (0/−2) at 2.61 eV.", "The level (0/−2) takes more than one electron at once (negative U), and there the charge −1 lies 0.21 eV higher.", "At a charge of −2, it has 2 Si at 1.73 to 1.75 Å. At a charge of 0, it has 1 N at 1.47 Å. At a charge of +1, with one unpaired electron and 69% of the atoms' spin on one O, it has 1 N at 1.40 Å.", "From its element at 0 K, whatever else that would form, it costs 3.87 eV less.", "At a charge of 0 the defect can capture an electron from the conduction-band bottom, which frees 3.28 eV. The atoms then rearrange, by 21.4 amu^½ Å in mass-weighted distance, and give 3.64 eV to phonons, which is more than that, so it gives off no light. Of that relaxation, 0.15 eV is the correction for the cell's size, mostly for the ions' polarisation beyond it. The motion and its forces are only those within the cell. An atom moves by 1.5 Å or more, so that distance is too long if a like site lies nearer. By the forces that set off that motion, the phonons' mean energy is 21 meV, and so the Huang–Rhys factor is 170. The two states' parabolas cross 0.01 eV up, which is the classical barrier to capture without light. Any error in HSE06's gap passes into these energies. This capture is at the level (0/−1), 2.85 eV above the valence-band top and 3.28 eV below the conduction-band bottom. That isn't among the levels above, since the state at a charge of −1 misses being stable by 0.21 eV where it comes nearest. In that state, with one unpaired electron and 86% of the atoms' spin on one O and one N, it has 2 Si at 1.74 to 1.94 Å and 1 N at 2.03 Å. One pair of parabolas doesn't describe so long a move, so the phonons' energy, the Huang–Rhys factor and the barrier can't be trusted. The electron is taken from its band's edge, though by this method it first traps itself in this crystal, by 0.36 eV, which would lower the zero-phonon line by as much. In our tests in GaN, this method's emission peaks were 0.15 to 0.9 eV too low.", "With the Fermi level at the valence-band top, the formation energy is 5.76 eV at a charge of +2. By these runs that charge is never stable, and in a larger cell the defect may not keep it.", "N₂ and O₂ are taken as no richer than at 1000 K and 1 bar, and all else is at 0 K. With the Fermi level less than 0.78 eV below the conduction-band bottom its energy is below zero, so it would form until it had pushed the Fermi level back.", "Each charge's spin was chosen at a k-point that splits degenerate levels, and in PBEsol unless another came close there, so a higher one may be the true one. Only its likeliest places were calculated, so a lower one may have been missed. Only the nearest neighbours are listed, so longer bonds may be left out. HSE06 often makes so wide a gap too narrow, by a few tenths of an eV or, in the widest, by over 2 eV, so levels may lie further from one edge or both than is given, and one just inside the true gap may be missed. The edges' error also passes into the formation energies of charged states, and of those with a shallow or localised carrier.", "Another form of this crystal is 3 meV per atom lower, so this one may be unstable to a distortion that this supercell can't hold.", "The functionals r²SCAN, HSE06 and DD-RSH-CAM agree that this defect can turn positive (a donor level) or negative (an acceptor level), and that it is stable at a charge of +1, 0 and −2. A level counts here however deep it is, and needn't dope the crystal. Of the levels that can be compared, (+1/0) differs most: r²SCAN, HSE06 and DD-RSH-CAM put it 16%, 14% and 24% of the way up their gaps, and differ by 10% of the gap. These results aren't independent: each hybrid starts from r²SCAN's structures and spins and tries no other charge, and r²SCAN takes HSE06's band edges.", "Across a series of dopants between the atoms in this crystal, r²SCAN, HSE06 and DD-RSH-CAM agree on the trend of the levels that all three give as values. Among 6 dopants, 23 pairs of those levels have the same charges and lie at least 5% of the gap apart in some functional, and all three put 23 of these pairs in the same order. That leaves out any level that one of them doesn't settle, on which they may agree less. On whether a dopant can turn positive, negative, both or neither anywhere in the gap, they agree for 6 of the 6 whose stable charges all three give."]}, "run_times": {"this_property": ["Our DFT code, r²SCAN single point (28 atoms, 36 k-points): 8 s on 4 vCPUs (AMD EPYC).", "Our DFT code, HSE06 single point with band energies (28 atoms, 24 k-points, bands at 1 k-point): 51 s on 16 vCPUs (AMD EPYC).", "Our DFT code, r²SCAN single point with band energies (28 atoms, 80 k-points, bands at 4 k-points): 10 s on 4 vCPUs (AMD EPYC).", "Our DFT code, r²SCAN DFPT Γ-point phonons, permittivity and Born charges with their ground state (28 atoms, 36 k-points, further k-points of its own for the field's response): 52 s on 16 vCPUs (AMD EPYC).", "pydefect, finite-size charge corrections, 29 runs: 2 to 3 s each on 4 vCPUs, summing to 66 s.", "Its runs, timed or not, include those on the perfect crystal, and any on an element, but not those behind its hull of competing phases."]}}